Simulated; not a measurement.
{"formula": "ZnScInTe3", "space_group": "Cmcm", "property": "effective masses", "method": {"name": "r²SCAN+rVV10 without spin–orbit coupling or phonons, as the bare bands' conductivity masses, averaged over each edge's carriers at 300 K", "program": "The DFT code and BoltzTraP2 26.3.1", "known_error": "In our tests against HSE06 with spin–orbit coupling, r²SCAN's mean masses were 8% off for the electrons of 12 semiconductors and 13% off for the holes of nine, which were mostly too light."}, "notes": ["A carrier's mass is the harmonic mean over directions.", "The distance to the next band is the least at one k-point, among the states within 0.1 eV of the edge.", "Spin–orbit coupling on its heavy atoms can change the masses markedly.", "Coordinates of k are in the reciprocal axes of the conventional cell.", "The remaining notes are on the crystal's structure and ground state.", "Without spin–orbit coupling, a narrow gap in r²SCAN+rVV10 of a compound of Sb, Te, Hg or Tl can be too wide as well as too narrow."], "structure": {"cell": {"a": 4.195, "b": 14.911, "c": 11.025}, "sites": [["Zn", "4c", 0, 0.4647, 0.25], ["Sc", "4a", 0, 0, 0], ["In", "4c", 0, 0.7577, 0.25], ["Te", "4c", 0, 0.0752, 0.25], ["Te", "8f", 0, 0.3662, 0.0532]], "relaxed_in": "r²SCAN+rVV10", "starting_structure": "a calculated one from the Open Quantum Materials Database"}, "values": {"electron_mass_mₑ": 0.6, "electron_masses_by_direction_mₑ": {"along a": 0.5, "along b": 0.59, "along c": 0.77}, "electron_density_of_states_mass_mₑ": 1.6, "effective_density_of_conduction_states_at_300_K_per_cm3": 5e+19, "conduction_bottom_at": "zone-boundary point k = (0.5, 0.5, 0)", "distance_to_the_next_conduction_band_eV": 0.11, "hole_mass_mₑ": 0.48, "hole_masses_by_direction_mₑ": {"along b": 0.33, "along a": 0.47, "along c": 0.97}, "hole_density_of_states_mass_mₑ": 1.1, "effective_density_of_valence_states_at_300_K_per_cm3": 2.8e+19, "valence_top_at": "near k = (0, 0.56, 0)", "distance_to_the_next_valence_band_eV": 0.38}, "ground_state": {"method": "r²SCAN+rVV10", "program": "dft", "energy_above_hull_meV_per_atom": 40, "magnetic_order": "none"}, "run_times": {"this_property": ["r²SCAN+rVV10 single point with band energies, 6 runs (12 atoms, 80 k-points): from 10 s (bands at 42 k-points) to 26 s (bands at 223 k-points) on 16 vCPUs (AMD EPYC), summing to 2.0 min.", "r²SCAN+rVV10 single point with band energies (12 atoms, 80 k-points, bands at 1 k-point): 12 s on 4 vCPUs (AMD EPYC).", "BoltzTraP2, band interpolation and Boltzmann transport (12 atoms, 6 bands, 750 irreducible k-points): 21 s on 4 vCPUs (AMD EPYC).", "Together these used 34 vCPU-minutes."]}}